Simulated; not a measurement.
{"material": "amorphous SiO₂/largely crystalline HfO₂ with an oxide layer of 50% Be and 50% Zr", "family": "dipole layers between amorphous silica and largely crystalline hafnia", "design": {"dopant": "Zr", "codopant": "Be", "share": 50}, "added_cations_1e14_per_cm2": {"Be": 3.63, "Zr": 3.63}, "method": "Learned potentials made this structure. NEP89 quenched the two films, and PET-MAD relaxed them, and then, with every mass set to 25 u, melted the middle of the stack at 5000 K, held it at 3200 K for 4.5 ps, cooled it to 1400 K in 9 ps and then to 100 K, and relaxed it. r²SCAN at 500 eV (PAW, Γ point, dipole correction) then relaxed it for up to 12 steps, towards 0.12 eV/Å. Atoms tagged 0 stayed where the potentials put them, and those tagged 2 moved as one body. The undoped stacks' and crystalline oxides' values were calculated beforehand in the DFT code, with the same PAW files. A threshold shift is the vacuum step of a blank, which is the same stack with a layer of HfO₂, less this stack's.", "check_against_measurements": "This method missed its check: for six elements, differences between mean shifts were 0.32 V off, where 0.25 was allowed and predicting no change gives 0.44. That supports a large change's direction, and not its size. The other quantities are unchecked. No measured shift was compared for Be. No measured shift was compared for Zr.", "limits": "There is no silicon channel, gate metal or fixed charge, and the layer was put at the interface by hand. The potentials have no explicit long-range electrostatics. PET-MAD's energies favour large dipoles more than r²SCAN's do, so it probably exaggerates differences between layers. The slab's free faces can set its gap. The melt's height is fixed by an assumed volume for each oxide, which the added thickness mostly repeats.", "note": "This is one small glass. Its step scatters from glass to glass by 0.6 to 1.2 V, depending on the layer, so only the mean of many is a prediction. A state's shares are as the DFT code divides it among the atoms, and another division would give other shares.", "zero_of_the_shifts": "The blank only adds HfO₂ to HfO₂, which should shift nothing, yet its vacuum step lies 0.26 ± 0.05 V from that of the stack with no layer, for an unknown cause. So the zero of these shifts is unsure by about that much, and those from the blank were mostly more negative than the measured ones.", "threshold_shift_of_all_cells_V": {"mean": 0.034, "standard_error": 0.067, "cells": 128, "mean_from_the_stack_with_no_layer": 0.299}, "r2SCAN": {"vacuum_step_hafnia_less_silica_eV": -1.599, "slab_gap_eV": 4.187, "highest_filled_state_shares": {"O": 0.94, "Si": 0.02, "Hf": 0.0, "Zr": 0.0, "Be": 0.03}, "lowest_empty_state_shares": {"O": 0.39, "Si": 0.01, "Hf": 0.54, "Zr": 0.06, "Be": 0.0}, "threshold_shift_V": -0.103, "largest_force_left_eV_per_angstrom": 0.08, "dopants": {"Be": {"effective_coordination_number": 3.03, "oxygen_bond_angstrom": 1.573, "share_of_its_oxygens_on_Si": 0.55, "share_of_its_oxygens_on_Hf": 0.45}, "Zr": {"effective_coordination_number": 4.99, "oxygen_bond_angstrom": 2.057, "share_of_its_oxygens_on_Si": 0.42, "share_of_its_oxygens_on_Hf": 0.58}}, "Si_O_Si_bridges": 37, "oxygens_on_one_Si": 22, "O_O_bonds": 0}, "structure_from_the_learned_potentials": {"cell_angstrom": [10.5, 10.5, 28.0], "elements": "O O O O O Si Si Si Si O Si Si O O O O O O O O Si Si O O Si Si O O O O Si O O Si Si O O Si O O Si Si Si Si O Si O O O O O O Si Si O O O Si O O O O O Si O O O O O Si O O Hf O Hf Hf Hf Hf O O O O O O O O O O O Hf O O O O O O O O O O O O O O Hf Hf Hf O O O O O Hf Hf Hf O O O O O Hf Hf Hf Hf Hf Hf O Hf O Hf Hf O O O O O Hf Hf O O Hf O O O O O O Zr Zr Zr Be O O O O O O Be O Be Be Zr O O", "tags": "01101001111001001110010101100011110000111111101110000111000000000011100122111121112121122122212112121221121221212121121212212222112211112122211211111111111111111111", "positions_angstrom": [[1.5, 6.109, 8.387], [1.49, 8.251, 17.387], [8.035, 9.081, 11.433], [9.453, 1.032, 5.06], [5.897, 9.395, 12.932], [4.208, 8.184, 6.066], [9.647, 2.476, 5.855], [8.592, 4.69, 16.095], [7.103, 8.337, 12.525], [4.514, 0.377, 10.965], [8.015, 4.491, 9.292], [3.072, 6.487, 8.254], [7.533, 4.379, 7.757], [5.621, 3.384, 12.397], [8.498, 3.562, 5.442], [2.8, 2.696, 7.38], [2.366, 1.476, 9.754], [8.626, 3.12, 9.888], [3.816, 7.925, 12.074], [9.347, 2.106, 7.418], [7.524, 4.675, 6.17], [5.288, 4.181, 11.045], [7.769, 8.031, 7.499], [9.433, 8.988, 16.884], [6.704, 9.218, 7.529], [10.488, 6.635, 8.706], [7.677, 3.962, 13.753], [3.265, 4.152, 5.295], [8.193, 6.123, 5.786], [9.105, 8.671, 5.259], [3.509, 1.725, 10.924], [6.708, 1.572, 13.801], [9.213, 0.563, 9.584], [6.229, 3.138, 13.833], [9.963, 10.041, 5.572], [0.976, 9.902, 5.052], [5.645, 8.907, 6.344], [2.952, 1.328, 8.244], [0.721, 10.005, 12.295], [8.745, 1.56, 11.965], [2.462, 5.313, 15.907], [3.38, 6.601, 11.313], [8.28, 1.639, 10.452], [0.732, 6.937, 18.057], [9.288, 5.592, 9.276], [2.338, 2.895, 5.823], [6.749, 1.238, 10.06], [3.574, 6.83, 9.718], [8.008, 8.116, 13.907], [3.351, 7.867, 7.419], [0.69, 3.065, 5.691], [9.98, 10.101, 7.194], [4.397, 5.188, 5.933], [5.5, 0.264, 9.644], [5.992, 9.331, 9.03], [4.443, 5.412, 11.581], [5.934, 4.643, 5.73], [2.359, 10.478, 5.668], [3.961, 5.355, 7.502], [3.424, 9.337, 5.246], [2.252, 0.192, 7.3], [2.692, 1.472, 5.073], [4.458, 0.77, 8.508], [8.807, 7.499, 6.392], [10.143, 7.243, 7.255], [4.354, 6.725, 5.318], [0.065, 7.896, 9.709], [6.622, 4.66, 10.181], [9.553, 4.958, 17.399], [9.003, 0.622, 7.976], [7.481, 0.161, 7.546], [1.904, 6.113, 11.703], [4.029, 5.037, 22.519], [5.179, 3.286, 22.944], [8.25, 8.54, 18.775], [5.482, 3.174, 17.182], [8.522, 5.928, 13.302], [3.038, 1.577, 18.754], [10.429, 3.296, 22.948], [9.426, 10.248, 19.084], [9.746, 7.086, 18.604], [6.163, 10.144, 15.422], [2.737, 3.294, 22.894], [9.39, 3.194, 19.116], [5.499, 5.038, 21.13], [9.412, 3.395, 15.548], [4.106, 6.819, 18.834], [5.498, 8.539, 21.127], [10.425, 10.295, 22.942], [5.614, 10.354, 17.486], [7.983, 10.293, 22.893], [8.025, 8.543, 20.936], [5.5, 1.541, 21.125], [0.463, 2.218, 13.815], [2.734, 10.291, 22.89], [8.902, 0.254, 14.718], [1.616, 3.438, 19.149], [2.778, 1.546, 20.935], [1.658, 6.773, 19.382], [2.776, 8.545, 20.93], [9.971, 7.091, 12.353], [5.176, 10.29, 22.94], [5.174, 6.788, 22.942], [4.317, 1.487, 17.133], [7.99, 9.215, 15.554], [1.364, 10.296, 21.417], [2.754, 8.709, 15.448], [8.027, 5.042, 20.938], [10.425, 6.792, 22.944], [1.642, 4.186, 15.153], [7.982, 6.796, 22.893], [6.923, 8.701, 17.275], [6.617, 3.29, 21.418], [8.218, 1.472, 18.84], [1.367, 3.296, 21.419], [6.827, 1.58, 17.336], [8.588, 6.05, 15.255], [8.029, 1.545, 20.937], [3.709, 4.743, 16.801], [7.986, 3.293, 22.895], [3.129, 5.096, 18.83], [4.027, 8.539, 22.516], [9.277, 8.542, 22.521], [8.075, 4.94, 18.888], [6.613, 6.789, 21.418], [9.28, 5.042, 22.522], [2.732, 6.794, 22.886], [4.032, 1.539, 22.518], [7.189, 4.497, 16.933], [0.201, 3.156, 17.594], [6.615, 10.291, 21.418], [0.248, 8.545, 21.131], [1.594, 1.626, 17.342], [6.824, 3.37, 19.246], [4.223, 10.304, 19.074], [1.461, 5.631, 17.285], [9.28, 1.545, 22.522], [3.167, 8.574, 18.846], [0.25, 1.548, 21.131], [2.778, 5.04, 20.933], [1.362, 6.794, 21.415], [10.334, 4.812, 13.147], [4.205, 3.362, 18.874], [0.248, 5.044, 21.129], [2.854, 1.762, 12.379], [6.98, 6.747, 12.222], [4.321, 3.042, 10.347], [0.367, 10.356, 17.51], [9.988, 8.807, 11.316], [8.905, 1.998, 13.907], [6.109, 0.159, 13.999], [1.674, 10.259, 19.164], [2.652, 6.728, 15.168], [1.319, 10.098, 15.44], [6.872, 10.301, 19.251], [9.614, 1.473, 17.297], [5.408, 3.394, 15.166], [4.314, 9.136, 12.724], [3.983, 9.034, 16.919], [0.599, 5.941, 12.352], [0.617, 3.795, 14.078], [1.685, 0.606, 13.538], [7.186, 6.729, 19.276], [3.402, 9.78, 13.864]]}, "structure_after_r2SCAN": {"cell_angstrom": [10.5, 10.5, 28.0], "elements": "O O O O O Si Si Si Si O Si Si O O O O O O O O Si Si O O Si Si O O O O Si O O Si Si O O Si O O Si Si Si Si O Si O O O O O O Si Si O O O Si O O O O O Si O O O O O Si O O Hf O Hf Hf Hf Hf O O O O O O O O O O O Hf O O O O O O O O O O O O O O Hf Hf Hf O O O O O Hf Hf Hf O O O O O Hf Hf Hf Hf Hf Hf O Hf O Hf Hf O O O O O Hf Hf O O Hf O O O O O O Zr Zr Zr Be O O O O O O Be O Be Be Zr O O", "tags": "01101001111001001110010101100011110000111111101110000111000000000011100122111121112121122122212112121221121221212121121212212222112211112122211211111111111111111111", "positions_angstrom": [[1.5, 6.109, 8.387], [2.033, 8.45, 17.609], [8.247, 9.111, 11.534], [9.453, 1.032, 5.06], [6.173, 9.5, 13.121], [4.208, 8.184, 6.066], [9.647, 2.476, 5.855], [8.994, 4.816, 16.23], [7.367, 8.426, 12.706], [4.583, 0.388, 10.969], [8.051, 4.492, 9.286], [3.072, 6.487, 8.254], [7.533, 4.379, 7.757], [5.71, 3.393, 12.464], [8.498, 3.562, 5.442], [2.8, 2.696, 7.38], [2.419, 1.503, 9.777], [8.665, 3.119, 9.881], [4.256, 8.055, 11.944], [9.347, 2.106, 7.418], [7.524, 4.675, 6.17], [5.376, 4.192, 11.095], [7.769, 8.031, 7.499], [9.968, 9.213, 17.095], [6.704, 9.218, 7.529], [10.498, 6.651, 8.708], [7.976, 4.02, 13.479], [3.265, 4.152, 5.295], [8.193, 6.123, 5.786], [9.105, 8.671, 5.259], [3.581, 1.73, 10.937], [6.994, 1.672, 13.896], [9.254, 0.564, 9.571], [6.549, 3.242, 13.792], [9.963, 10.041, 5.572], [0.976, 9.902, 5.052], [5.645, 8.907, 6.344], [2.952, 1.328, 8.244], [0.877, 10.01, 12.477], [8.901, 1.555, 11.948], [2.798, 5.416, 16.168], [3.613, 6.729, 11.343], [8.347, 1.635, 10.453], [1.349, 7.154, 18.345], [9.311, 5.596, 9.265], [2.338, 2.895, 5.823], [6.807, 1.226, 10.076], [3.599, 6.805, 9.721], [8.366, 8.286, 14.031], [3.351, 7.867, 7.419], [0.69, 3.065, 5.691], [9.98, 10.101, 7.194], [4.397, 5.188, 5.933], [5.535, 0.275, 9.633], [6.006, 9.332, 9.032], [4.583, 5.459, 11.617], [5.934, 4.643, 5.73], [2.359, 10.478, 5.668], [3.961, 5.355, 7.502], [3.424, 9.337, 5.246], [2.252, 0.192, 7.3], [2.692, 1.472, 5.073], [4.458, 0.77, 8.508], [8.807, 7.499, 6.392], [10.143, 7.243, 7.255], [4.354, 6.725, 5.318], [0.109, 7.908, 9.716], [6.688, 4.666, 10.21], [10.09, 5.068, 17.401], [9.003, 0.622, 7.976], [7.481, 0.161, 7.546], [2.162, 6.417, 11.942], [4.807, 5.276, 22.738], [5.957, 3.525, 23.163], [8.871, 8.789, 18.958], [5.998, 3.349, 17.194], [8.775, 5.976, 13.413], [3.71, 1.764, 18.959], [11.207, 3.535, 23.167], [10.109, 10.51, 19.271], [10.346, 7.192, 18.84], [6.695, 10.276, 15.599], [3.515, 3.533, 23.114], [10.151, 3.518, 19.353], [6.277, 5.277, 21.349], [9.611, 3.565, 15.419], [4.759, 7.026, 18.925], [6.276, 8.778, 21.347], [11.203, 10.534, 23.162], [6.245, 10.563, 17.664], [8.761, 10.532, 23.112], [8.803, 8.782, 21.155], [6.278, 1.78, 21.344], [0.752, 2.31, 13.972], [3.512, 10.53, 23.11], [9.299, 0.394, 14.806], [2.379, 3.633, 19.39], [3.556, 1.785, 21.154], [2.353, 7.079, 19.612], [3.554, 8.784, 21.15], [10.153, 7.096, 12.367], [5.954, 10.529, 23.159], [5.952, 7.027, 23.162], [4.888, 1.654, 17.269], [8.51, 9.34, 15.705], [2.142, 10.535, 21.636], [3.173, 8.836, 15.66], [8.805, 5.281, 21.157], [11.203, 7.031, 23.163], [1.772, 4.263, 15.673], [8.76, 7.035, 23.113], [7.486, 8.895, 17.496], [7.396, 3.529, 21.637], [8.867, 1.787, 19.034], [2.145, 3.535, 21.639], [7.4, 1.816, 17.541], [8.781, 6.148, 15.368], [8.807, 1.784, 21.156], [4.124, 4.827, 16.918], [8.764, 3.532, 23.114], [3.839, 5.291, 19.032], [4.805, 8.778, 22.735], [10.055, 8.782, 22.74], [8.768, 5.174, 19.081], [7.391, 7.028, 21.638], [10.058, 5.281, 22.741], [3.511, 7.034, 23.106], [4.81, 1.778, 22.738], [7.685, 4.645, 17.209], [0.954, 3.442, 17.844], [7.393, 10.53, 21.637], [1.026, 8.784, 21.35], [2.234, 1.835, 17.592], [7.636, 3.554, 19.548], [4.918, 10.495, 19.26], [2.004, 5.782, 17.655], [10.059, 1.784, 22.742], [3.814, 8.792, 19.018], [1.028, 1.787, 21.351], [3.556, 5.279, 21.152], [2.14, 7.033, 21.634], [10.699, 4.973, 13.441], [4.951, 3.6, 18.993], [1.026, 5.283, 21.348], [2.978, 1.751, 12.416], [7.18, 6.835, 12.472], [4.392, 3.064, 10.408], [0.949, 10.621, 17.724], [10.185, 8.823, 11.374], [9.215, 2.083, 13.852], [6.49, 0.232, 14.161], [2.374, 10.482, 19.36], [2.942, 6.824, 15.406], [1.765, 10.256, 15.659], [7.587, 10.544, 19.439], [10.255, 1.816, 17.486], [5.935, 3.644, 15.212], [4.6, 9.21, 12.781], [4.481, 9.269, 17.054], [0.878, 6.064, 12.559], [0.687, 3.886, 14.505], [1.902, 0.63, 13.663], [7.863, 6.965, 19.5], [3.653, 9.752, 13.945]]}, "run_times": ["melt and quench of 2 cells with the learned potential PET-MAD, 64 runs (164 atoms): 2,131 to 5,766 s each on 4 vCPUs (AMD EPYC, Intel Xeon).", "r²SCAN relaxation, 128 runs (164 atoms): 101 to 643 s each on 16 vCPUs (AMD EPYC, Intel Xeon).", "HSE06 single point, 4 runs (164 atoms): 531 to 794 s each on 16 vCPUs (AMD EPYC, Intel Xeon)."]}